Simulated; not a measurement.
{"formula": "TmAsS", "space_group": "Pnma", "property": "shifts of the vibrations at Γ with pressure", "method": {"name": "harmonic modes at Γ, from force constants by perturbation theory in r²SCAN, in cells with 2% less and more volume, with the shape and atoms relaxed", "program": "Our DFT code, with our own scripts for the modes and their slopes", "known_error": "In our only test on a metal, Sb, the slope was nearly twice the measured one, while in 14 insulators without moments, half of 62 measured slopes, all under 10 cm⁻¹ per GPa, were met within 0.4."}, "notes": ["A Grüneisen parameter is −d ln ν/d ln V, and a slope is that times the frequency over the bulk modulus, both at zero pressure and 0 K.", "Under 50 cm⁻¹ neither a Grüneisen parameter nor a slope counts as a value, since a small error in the forces can change them much.", "In our tests, two codes' Grüneisen parameters differed by up to 0.15 for lines above 170 cm⁻¹, and mostly by up to 0.4 for those from 90 to 150, and none under 90 was compared. For a line near 90 cm⁻¹ that pressure softens fast, they were −5.9 and −4.4.", "In our tests on 20 non-magnetic metals in r²SCAN, 1.5 times the k-points along each axis changed the highest line's Grüneisen parameter by 3% or less in 18, and by 10 and 14% in the other two.", "The k-points can move a metal's low modes far: in our tests a denser mesh raised one by half in one metal, and made a large imaginary one real in another.", "Our tests of these vibrations against measurement had no crystal with a partly filled 4f shell in the core.", "The remaining notes are on the crystal's structure and ground state.", "Tm is calculated as trivalent, with its 4f electrons held in the core, so their moment and levels are left out. Its PAW file is pslibrary's, regenerated with an added f projector that was set by agreement with VASP.", "Tm's empty 4f level may really lie below the conduction band, and narrow the gap."], "caution": "Some of these results are doubtful; see the notes after them.", "structure": {"cell": {"a": 16.728, "b": 3.768, "c": 3.791}, "sites": [["Tm", "4c", 0.1457, 0.25, 0.2365], ["As", "4c", 0.001, 0.25, 0.7227], ["S", "4c", 0.3127, 0.25, 0.2388]], "relaxed_in": "r²SCAN", "starting_structure": "a calculated one from the Materials Project"}, "values": {"highest_mode_slope_cm-1_per_GPa": 4.6, "highest_mode_gruneisen_parameter": 1.6, "least_gruneisen_parameter_of_modes_from_50_cm-1": 1.1, "modes": [{"frequency_cm-1": 41, "symmetry": "B3g", "allowed_in": "Raman", "gruneisen_parameter": null, "slope_cm-1_per_GPa": null, "kinetic_energy_and_motion": "Tm 80%"}, {"frequency_cm-1": 44, "symmetry": "Ag", "allowed_in": "Raman", "gruneisen_parameter": null, "slope_cm-1_per_GPa": null, "kinetic_energy_and_motion": "Tm 84%, S 15%"}, {"frequency_cm-1": 49, "symmetry": "B3u", "allowed_in": "infrared", "gruneisen_parameter": null, "slope_cm-1_per_GPa": null, "kinetic_energy_and_motion": "As 50%, Tm 47%"}, {"frequency_cm-1": 49, "symmetry": "Au", "allowed_in": "neither Raman nor infrared", "gruneisen_parameter": null, "slope_cm-1_per_GPa": null, "kinetic_energy_and_motion": "As 51%, Tm 46%"}, {"frequency_cm-1": 62, "symmetry": "B1g", "allowed_in": "Raman", "gruneisen_parameter": 3.2, "slope_cm-1_per_GPa": 2.1, "kinetic_energy_and_motion": "Tm 64%, As 33%; stretches As–As"}, {"frequency_cm-1": 73, "symmetry": "B2g", "allowed_in": "Raman", "gruneisen_parameter": 1.6, "slope_cm-1_per_GPa": 1.3, "kinetic_energy_and_motion": "Tm 94%"}, {"frequency_cm-1": 80, "symmetry": "B3g", "allowed_in": "Raman", "gruneisen_parameter": 6.5, "slope_cm-1_per_GPa": 5.5, "kinetic_energy_and_motion": "As 92%; stretches As–As"}, {"frequency_cm-1": 83, "symmetry": "B2u", "allowed_in": "infrared", "gruneisen_parameter": 2.3, "slope_cm-1_per_GPa": 2.0, "kinetic_energy_and_motion": "As 73%, Tm 24%"}, {"frequency_cm-1": 85, "symmetry": "B1u", "allowed_in": "infrared", "gruneisen_parameter": 1.7, "slope_cm-1_per_GPa": 1.5, "kinetic_energy_and_motion": "Tm 58%, As 41%"}, {"frequency_cm-1": 86, "symmetry": "B1u", "allowed_in": "infrared", "gruneisen_parameter": 2.2, "slope_cm-1_per_GPa": 2.0, "kinetic_energy_and_motion": "As 71%, Tm 25%"}, {"frequency_cm-1": 88, "symmetry": "Au", "allowed_in": "neither Raman nor infrared", "gruneisen_parameter": 2.2, "slope_cm-1_per_GPa": 2.1, "kinetic_energy_and_motion": "Tm 49%, As 49%"}, {"frequency_cm-1": 90, "symmetry": "B2g", "allowed_in": "Raman", "gruneisen_parameter": 3.6, "slope_cm-1_per_GPa": 3.4, "kinetic_energy_and_motion": "Tm 86%"}, {"frequency_cm-1": 90, "symmetry": "B1g", "allowed_in": "Raman", "gruneisen_parameter": 5.0, "slope_cm-1_per_GPa": 4.7, "kinetic_energy_and_motion": "As 67%, Tm 31%; stretches As–As"}, {"frequency_cm-1": 91, "symmetry": "B3u", "allowed_in": "infrared", "gruneisen_parameter": 2.2, "slope_cm-1_per_GPa": 2.1, "kinetic_energy_and_motion": "As 50%, Tm 48%"}, {"frequency_cm-1": 129, "symmetry": "Ag", "allowed_in": "Raman", "gruneisen_parameter": 1.8, "slope_cm-1_per_GPa": 2.5, "kinetic_energy_and_motion": "Tm 57%, As 42%"}, {"frequency_cm-1": 129, "symmetry": "B2g", "allowed_in": "Raman", "gruneisen_parameter": 2.2, "slope_cm-1_per_GPa": 3.0, "kinetic_energy_and_motion": "As 97%"}, {"frequency_cm-1": 131, "symmetry": "Ag", "allowed_in": "Raman", "gruneisen_parameter": 1.6, "slope_cm-1_per_GPa": 2.2, "kinetic_energy_and_motion": "As 57%, Tm 43%"}, {"frequency_cm-1": 152, "symmetry": "B3u", "allowed_in": "infrared", "gruneisen_parameter": 2.6, "slope_cm-1_per_GPa": 4.1, "kinetic_energy_and_motion": "As 65%, Tm 34%"}, {"frequency_cm-1": 175, "symmetry": "B1u", "allowed_in": "infrared", "gruneisen_parameter": 1.62, "slope_cm-1_per_GPa": 3.0, "kinetic_energy_and_motion": "As 59%, Tm 40%"}, {"frequency_cm-1": 185, "symmetry": "B2g", "allowed_in": "Raman", "gruneisen_parameter": 2.08, "slope_cm-1_per_GPa": 4.1, "kinetic_energy_and_motion": "As 99%; stretches As–As"}, {"frequency_cm-1": 187, "symmetry": "Ag", "allowed_in": "Raman", "gruneisen_parameter": 1.69, "slope_cm-1_per_GPa": 3.4, "kinetic_energy_and_motion": "As 97%; stretches As–As"}, {"frequency_cm-1": 217, "symmetry": "B1u", "allowed_in": "infrared", "gruneisen_parameter": 2.39, "slope_cm-1_per_GPa": 5.5, "kinetic_energy_and_motion": "S 85%, Tm 15%"}, {"frequency_cm-1": 218, "symmetry": "Ag", "allowed_in": "Raman", "gruneisen_parameter": 2.38, "slope_cm-1_per_GPa": 5.5, "kinetic_energy_and_motion": "S 82%, Tm 15%"}, {"frequency_cm-1": 218, "symmetry": "B2u", "allowed_in": "infrared", "gruneisen_parameter": 2.29, "slope_cm-1_per_GPa": 5.3, "kinetic_energy_and_motion": "S 85%"}, {"frequency_cm-1": 219, "symmetry": "B3g", "allowed_in": "Raman", "gruneisen_parameter": 2.28, "slope_cm-1_per_GPa": 5.3, "kinetic_energy_and_motion": "S 85%"}, {"frequency_cm-1": 245, "symmetry": "B3u", "allowed_in": "infrared", "gruneisen_parameter": 1.28, "slope_cm-1_per_GPa": 3.3, "kinetic_energy_and_motion": "S 87%"}, {"frequency_cm-1": 267, "symmetry": "Au", "allowed_in": "neither Raman nor infrared", "gruneisen_parameter": 1.7, "slope_cm-1_per_GPa": 4.8, "kinetic_energy_and_motion": "S 95%"}, {"frequency_cm-1": 268, "symmetry": "B1g", "allowed_in": "Raman", "gruneisen_parameter": 1.7, "slope_cm-1_per_GPa": 4.8, "kinetic_energy_and_motion": "S 95%"}, {"frequency_cm-1": 268, "symmetry": "B3u", "allowed_in": "infrared", "gruneisen_parameter": 1.7, "slope_cm-1_per_GPa": 4.8, "kinetic_energy_and_motion": "S 95%"}, {"frequency_cm-1": 269, "symmetry": "B2g", "allowed_in": "Raman", "gruneisen_parameter": 1.7, "slope_cm-1_per_GPa": 4.8, "kinetic_energy_and_motion": "S 95%"}, {"frequency_cm-1": 270, "symmetry": "B1u", "allowed_in": "infrared", "gruneisen_parameter": 1.13, "slope_cm-1_per_GPa": 3.2, "kinetic_energy_and_motion": "S 99%"}, {"frequency_cm-1": 273, "symmetry": "Ag", "allowed_in": "Raman", "gruneisen_parameter": 1.1, "slope_cm-1_per_GPa": 3.2, "kinetic_energy_and_motion": "S 100%"}, {"frequency_cm-1": 276, "symmetry": "B2g", "allowed_in": "Raman", "gruneisen_parameter": 1.6, "slope_cm-1_per_GPa": 4.6, "kinetic_energy_and_motion": "S 87%"}], "bulk_modulus_GPa": 95, "percent_change_of_axes_for_1_percent_of_volume": {"a": 0.37, "b": 0.29, "c": 0.33}}, "ground_state": {"method": "r²SCAN", "program": "our DFT code", "energy_above_hull_meV_per_atom": 0, "magnetic_order_without_4f_moments": "none"}, "notes_on_the_results": {"notes": ["If it's really a metal, free electrons largely hide the infrared lines.", "A separate calculation of its harmonic spectrum, by frozen waves, found no imaginary mode at its own wavevectors.", "The remaining notes are on the crystal's structure and ground state.", "The ground state's bands, in r²SCAN, touch or overlap only slightly, and that functional can close a real gap."]}, "run_times": {"this_property": ["Our DFT code, r²SCAN relaxation in a fixed cell, 6 runs (12 atoms, 180 k-points): from 7 s (1 step) to 20 s (4 steps) on 16 vCPUs, summing to 67 s.", "Our DFT code, r²SCAN DFPT Γ-point phonons with their ground state, 3 runs (12 atoms, 392 k-points): 9.1 to 27 min each on 16 vCPUs, summing to 46 min.", "Together these used 12 vCPU-hours."]}}